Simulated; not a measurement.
{"formula": "ZnPtF6", "space_group": "R-3", "property": "electric field gradients and quadrupole couplings", "method": {"name": "r²SCAN", "program": "dft", "known_error": "In our tests on 74 crystals, 83 quadrupole couplings of various elements lay typically 10% from the measured ones, and within 25% four times in five, though small ones can be far off."}, "notes": ["The gradients are for atoms at rest. Vzz is the tensor's principal value of largest size. A coupling is the size of eQVzz/h, for the isotope's tabulated quadrupole moment Q (Stone, IAEA, INDC(NDS)-0833, 2021).", "Spin–orbit coupling is left out, which can move the gradients at and beside Pt. In our tests it moved some heavy elements' by next to nothing, and Bi's in Bi₂Se₃ by over half.", "The remaining notes are on the crystal's structure and ground state.", "In our tests on compounds of Rh, Ir, Pd, Pt or Au with oxygen or a halogen, the gap in r²SCAN was typically 30 to 50% narrower than HSE06's, which may itself be too wide.", "With spin–orbit coupling a gap in r²SCAN is usually too narrow, so it needn't be nearer the real one than the gap without."], "structure": {"cell": {"a": 4.971, "c": 13.79}, "sites": [["Zn", "3a", 0, 0, 0], ["Pt", "3b", 0, 0, 0.5], ["F", "18f", 0.0084, 0.3556, 0.2488]], "relaxed_in": "r²SCAN", "starting_structure": "a measured one from the Crystallography Open Database"}, "values": {"sites": {"Zn": {"Vzz_1e21_V_per_m2": -0.85, "asymmetry": 0.0, "Vzz_axis": "along c", "isotope": "67Zn", "quadrupole_coupling_size_MHz": 2.51, "highest_NQR_line_MHz": 0.753}, "Pt": {"Vzz_1e21_V_per_m2": null}, "F": {"Vzz_1e21_V_per_m2": 22.6, "asymmetry": 0.22}}}, "ground_state": {"method": "r²SCAN", "program": "dft", "energy_above_hull_meV_per_atom": 0, "magnetic_order": "none"}, "notes_on_the_results": {"notes": ["In 10²¹ V/m², Vzz comes out as +0.11 (asymmetry 0.00) at Pt. That isn't given as a value, since it's what is left of large parts that cancel, on which our codes have disagreed."]}, "run_times": {"this_property": ["r²SCAN single point with electric field gradients (8 atoms, 432 k-points): 6 s on 4 vCPUs (AMD EPYC)."]}}